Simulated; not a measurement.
{"formula": "EuRu2Ge2", "space_group": "I4/mmm", "property": "Mössbauer parameters", "of": {"nucleus": "151Eu"}, "method": {"name": "r²SCAN", "program": "dft", "known_error": "In our tests its isomer shifts missed 26 measured ones by 1.3 mm/s on average, of a range of 14."}, "notes": ["The parameters are for atoms at rest. Velocities are for the γ ray of 21.54 keV. The coupling is eQVzz, for the ground level's tabulated quadrupole moment Q of +903 mb (Stone, IAEA, INDC(NDS)-0833, 2021).", "The isomer shift is against EuF₃, from the density at the nucleus by a straight line that is fitted to the measured shifts of 26 sites. It spreads the shifts of Eu(II) about half as widely again as they are measured. For Eu(III) it has held only in oxides and a fluoride. Beside Cl and Br, r²SCAN left that ion partly divalent, and its shift 4 mm/s too low. We haven't compared this nucleus's calculated couplings with measured ones.", "Spin–orbit coupling is left out, which can move the gradients at and beside Eu. In our tests it moved some heavy elements' by next to nothing, and Bi's in Bi₂Se₃ by over half.", "The gradients are those of the magnetic state, whose order, uneven filling of the orbitals or slight distortion can give a site a gradient or an asymmetry that the structure's symmetry forbids.", "In a metal, Eu that is really trivalent or of intermediate valence can come out too nearly divalent, with a shift that is several mm/s too low.", "The remaining notes are on the crystal's structure and ground state.", "r²SCAN puts Eu's filled 4f levels too high, which narrows the gap of a compound of divalent Eu or closes it, and its volume can be 5% too small.", "r²SCAN can choose the wrong magnetic order in a metal."], "values": {"sites": {"Eu": {"isomer_shift_mm_per_s": -7.4, "quadrupole_coupling_mm_per_s": -22.98, "Vzz_1e21_V_per_m2": -18.3, "asymmetry": 0, "Vzz_axis": "along c (towards a neighbouring Ge)"}}}, "structure": {"cell": {"a": 4.282, "c": 10.095}, "sites": [["Eu", "2a", 0, 0, 0], ["Ru", "4d", 0, 0.5, 0.25], ["Ge", "4e", 0, 0, 0.3633]], "relaxed_in": "r²SCAN", "starting_structure": "a calculated one from the Materials Project"}, "ground_state": {"method": "r²SCAN", "program": "dft", "energy_above_hull_meV_per_atom": 0, "magnetic_order": "ferromagnetic"}, "notes_on_the_results": {"notes": ["No hyperfine field is given, since in our tests at Eu and Gd its contact part was 3 to 8 times the whole measured field."]}, "run_times": {"this_property": ["r²SCAN single point with electric field gradients (5 atoms, 4,608 k-points, spin-polarised): 52 s on 16 vCPUs (AMD EPYC).", "r²SCAN single point with electric field gradients (5 atoms, 2,025 k-points, spin-polarised): 82 s on 4 vCPUs (AMD EPYC).", "Together these used 19 vCPU-minutes."]}}